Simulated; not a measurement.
{"formula": "C8H4MnO4", "space_group": "P2/c", "property": "altermagnetism and spin splitting", "method": {"name": "r²SCAN+rVV10", "program": "dft", "known_error": "Its classing of a given order agreed with a second analysis for all 137 antiferromagnets in our tests, so it is as sure as the calculated order and structure."}, "notes": ["The remaining notes are on the crystal's structure and ground state.", "Without a U, the gap in r²SCAN+rVV10 of a compound with moments on an open d shell can be several times too narrow.", "r²SCAN+rVV10 can choose the wrong magnetic order, or give one to a crystal that really has none."], "values": {"is_altermagnet": false, "largest_spin_moment_within_a_sphere_μB": 4.14}, "structure": {"cell": {"a": 4.643, "b": 13.312, "c": 6.166, "beta": 114.97}, "sites": [["Mn", "2e", 0, 0.0548, 0.25], ["H", "4g", 0.2707, 0.492, 0.9076], ["H", "4g", 0.4499, 0.3292, 0.4378], ["C", "4g", 0.1541, 0.4211, 0.8384], ["C", "4g", 0.1568, 0.239, 0.8396], ["C", "4g", 0.3082, 0.3308, 0.9252], ["C", "4g", 0.3441, 0.1477, 0.9603], ["O", "4g", 0.2015, 0.0697, 0.9876], ["O", "4g", 0.3598, 0.1547, 0.4576]], "relaxed_in": "r²SCAN+rVV10", "starting_structure": "a measured one from the Crystallography Open Database"}, "ground_state": {"method": "r²SCAN+rVV10", "program": "dft", "energy_above_hull_meV_per_atom": 187, "magnetic_order": "antiferromagnetic"}, "notes_on_the_results": {"notes": ["In the calculated order, spins are parallel out to 3.41 Å, and opposed in all of the Mn–Mn pairs at 4.59 Å and in all at 4.64 Å. The real crystal's pattern can be another.", "It isn't an altermagnet, since a translation takes one spin's atoms to the other's, which makes the two spins' bands the same at every k-point. None of the orders that were searched is one."]}}